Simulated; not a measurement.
{"material": "amorphous Zr₀.₉La₀.₁O₁.₉₅ on 4H-SiC", "family": "amorphous insulators on GaN and silicon carbide", "design": {"channel": "4H-SiC", "host": "Zr", "guest": "La", "share": 0.1, "nitrogen": 0}, "what": "one periodic stack of amorphous Zr₀.₉La₀.₁O₁.₉₅ and 4H-SiC(0001), with two interfaces", "formula": "La4Zr31C120H24O80Si120", "method": "Quenched from the melt with the learned potential PET-MAD, and partly relaxed in r²SCAN with the channel's inner planes held. The barriers use this stack's line-up, HSE06 edges for the channel, and dielectric-dependent PBE0 edges for the vibrating glass. The channel is two mirrored halves, whose backs are capped with hydrogen and face each other across a gap.", "check_against_measurements": {"summary": "Barriers for holes were compared with 18 photoemission values from three groups, mostly of simple oxides on GaN. A change of insulator within one group's values was 0.63 eV off, against 1.03 eV for predicting no change, but among the metal oxides alone it was hardly better than predicting no change. Barriers for electrons failed the same check (1.6 eV off, no better than no change), and oxynitrides, the interface's own dipole and the other properties are unchecked.", "properties": {"barrier for holes": {"bar": "missed, with an error in a change of 0.63 eV, where 0.5 was allowed and predicting no change gives 1.03", "least_change_taken_as_resolved": "0.65 eV"}}, "failed": {"barrier for electrons": "an error in a change of 1.63 eV, against a bar of 0.50 and 1.60 for predicting no change"}}, "known_limit": "Against 12 measured cases on GaN and SiC, ten of this method's conduction edges were within about 0.8 eV, as often high as low. MgO's was about 3 eV too low, and that of an oxide of Al and Ti 1.5 eV too high. So a change in the barrier for electrons between insulators was no better than predicting none.", "caveats": ["By our own rule, a cell is partly crystallised if its cations' strongest Bragg peak is over half a perfect crystal's. Glassy ones have 0.15 to 0.4 of it, and some lie between.", "The hybrid's gaps of these glasses can miss those of real films by about 2 eV either way. Silica's is 9.9 eV against a measured 8.9 (Afanas'ev and Stesmans, 2000), and MgO's barriers on GaN are 2.3 eV for holes and 0.1 for electrons, against a measured 1.2 and 2.8 (Supardan and colleagues, 2019)."], "quench_ps": 13.8, "partly_crystallised": false, "strongest_bragg_peak_of_the_cations": 0.31, "barriers_ev": {"electrons": 0.19, "holes": 2.235}, "r2scan_gap_at_one_k_point_ev": 2.63, "largest_force_left_ev_angstrom": 0.061, "structure_from_learned_potential": {"lattice_angstrom": [[9.228, 5.328, 0.0], [-9.228, 5.328, 0.0], [0.0, 0.0, 44.91]], "sites_fractional": [["Si", 0.995, 0.4998, 0.6109], ["Si", 0.1653, 0.8353, 0.6121], ["Si", 0.996, 0.0022, 0.6124], ["Si", 0.1664, 0.3389, 0.6093], ["Si", 0.3324, 0.6663, 0.6103], ["Si", 0.332, 0.1715, 0.609], ["Si", 0.5004, 0.5022, 0.609], ["Si", 0.6636, 0.8334, 0.6095], ["Si", 0.4987, 0.0002, 0.6104], ["Si", 0.664, 0.3356, 0.6102], ["Si", 0.8329, 0.6712, 0.6116], ["Si", 0.8317, 0.1694, 0.6109], ["C", 0.1639, 0.6673, 0.5978], ["C", 0.3315, 0.0009, 0.5971], ["C", 0.1625, 0.1673, 0.5968], ["C", 0.3344, 0.5029, 0.5955], ["C", 0.4982, 0.8345, 0.596], ["C", 0.4994, 0.335, 0.5954], ["C", 0.6681, 0.6698, 0.5961], ["C", 0.8313, 0.002, 0.5971], ["C", 0.6647, 0.1682, 0.5968], ["C", 0.8311, 0.5032, 0.5969], ["C", 0.0001, 0.837, 0.5977], ["C", 0.9967, 0.3355, 0.5963], ["Si", 0.1659, 0.6667, 0.5548], ["Si", 0.3327, 0.9996, 0.5545], ["Si", 0.1654, 0.1662, 0.5545], ["Si", 0.3336, 0.5007, 0.5539], ["Si", 0.4998, 0.8335, 0.5541], ["Si", 0.5001, 0.3335, 0.5538], ["Si", 0.6673, 0.6673, 0.5541], ["Si", 0.8333, 0.0005, 0.5546], ["Si", 0.6663, 0.1669, 0.5544], ["Si", 0.8329, 0.5008, 0.5545], ["Si", 0.0001, 0.8341, 0.5549], ["Si", 0.9991, 0.3338, 0.5543], ["C", 0.1667, 0.5, 0.5402], ["C", 0.3333, 0.8333, 0.5402], ["C", 0.1667, 1.0, 0.5402], ["C", 0.3333, 0.3333, 0.5402], ["C", 0.5, 0.6667, 0.5402], ["C", 0.5, 0.1667, 0.5402], ["C", 0.6667, 0.5, 0.5402], ["C", 0.8333, 0.8333, 0.5402], ["C", 0.6667, 1.0, 0.5402], ["C", 0.8333, 0.3333, 0.5402], ["C", 0.0, 0.6667, 0.5402], ["C", 0.0, 0.1667, 0.5402], ["Si", 0.1667, 0.5, 0.4981], ["Si", 0.3333, 0.8333, 0.4981], ["Si", 0.1667, 1.0, 0.4981], ["Si", 0.3333, 0.3333, 0.4981], ["Si", 0.5, 0.6667, 0.4981], ["Si", 0.5, 0.1667, 0.4981], ["Si", 0.6667, 0.5, 0.4981], ["Si", 0.8333, 0.8333, 0.4981], ["Si", 0.6667, 1.0, 0.4981], ["Si", 0.8333, 0.3333, 0.4981], ["Si", 0.0, 0.6667, 0.4981], ["Si", 0.0, 0.1667, 0.4981], ["C", 0.1667, 0.6667, 0.484], ["C", 0.3333, 0.0, 0.484], ["C", 0.1667, 0.1667, 0.484], ["C", 0.3333, 0.5, 0.484], ["C", 0.5, 0.8333, 0.484], ["C", 0.5, 0.3333, 0.484], ["C", 0.6667, 0.6667, 0.484], ["C", 0.8333, 0.0, 0.484], ["C", 0.6667, 0.1667, 0.484], ["C", 0.8333, 0.5, 0.484], ["C", 0.0, 0.8333, 0.484], ["C", 0.0, 0.3333, 0.484], ["Si", 0.1667, 0.6667, 0.442], ["Si", 0.3333, 0.0, 0.442], ["Si", 0.1667, 0.1667, 0.442], ["Si", 0.3333, 0.5, 0.442], ["Si", 0.5, 0.8333, 0.442], ["Si", 0.5, 0.3333, 0.442], ["Si", 0.6667, 0.6667, 0.442], ["Si", 0.8333, 0.0, 0.442], ["Si", 0.6667, 0.1667, 0.442], ["Si", 0.8333, 0.5, 0.442], ["Si", 0.0, 0.8333, 0.442], ["Si", 0.0, 0.3333, 0.442], ["C", 1.0, 0.5, 0.4281], ["C", 0.1667, 0.8333, 0.4281], ["C", 0.0, 0.0, 0.4281], ["C", 0.1667, 0.3333, 0.4281], ["C", 0.3333, 0.6667, 0.4281], ["C", 0.3333, 0.1667, 0.4281], ["C", 0.5, 0.5, 0.4281], ["C", 0.6667, 0.8333, 0.4281], ["C", 0.5, 1.0, 0.4281], ["C", 0.6667, 0.3333, 0.4281], ["C", 0.8333, 0.6667, 0.4281], ["C", 0.8333, 0.1667, 0.4281], ["Si", 1.0, 0.5, 0.3859], ["Si", 0.1667, 0.8333, 0.3859], ["Si", 0.0, 0.0, 0.3859], ["Si", 0.1667, 0.3333, 0.3859], ["Si", 0.3333, 0.6667, 0.3859], ["Si", 0.3333, 0.1667, 0.3859], ["Si", 0.5, 0.5, 0.3859], ["Si", 0.6667, 0.8333, 0.3859], ["Si", 0.5, 1.0, 0.3859], ["Si", 0.6667, 0.3333, 0.3859], ["Si", 0.8333, 0.6667, 0.3859], ["Si", 0.8333, 0.1667, 0.3859], ["C", 0.1667, 0.6667, 0.3719], ["C", 0.3333, 0.0, 0.3719], ["C", 0.1667, 0.1667, 0.3719], ["C", 0.3333, 0.5, 0.3719], ["C", 0.5, 0.8333, 0.3719], ["C", 0.5, 0.3333, 0.3719], ["C", 0.6667, 0.6667, 0.3719], ["C", 0.8333, 0.0, 0.3719], ["C", 0.6667, 0.1667, 0.3719], ["C", 0.8333, 0.5, 0.3719], ["C", 0.0, 0.8333, 0.3719], ["C", 0.0, 0.3333, 0.3719], ["H", 0.1667, 0.6667, 0.3481], ["H", 0.3333, 0.0, 0.3481], ["H", 0.1667, 0.1667, 0.3481], ["H", 0.3333, 0.5, 0.3481], ["H", 0.5, 0.8333, 0.3481], ["H", 0.5, 0.3333, 0.3481], ["H", 0.6667, 0.6667, 0.3481], ["H", 0.8333, 0.0, 0.3481], ["H", 0.6667, 0.1667, 0.3481], ["H", 0.8333, 0.5, 0.3481], ["H", 0.0, 0.8333, 0.3481], ["H", 0.0, 0.3333, 0.3481], ["Si", 0.0026, 0.5084, 0.0009], ["Si", 0.1684, 0.8368, 0.9991], ["Si", 0.0027, 0.0072, 0.9972], ["Si", 0.1694, 0.3391, 0.9992], ["Si", 0.3376, 0.6715, 0.0012], ["Si", 0.336, 0.1714, 0.9988], ["Si", 0.5011, 0.5034, 0.0005], ["Si", 0.6681, 0.8372, 0.0019], ["Si", 0.4994, 0.0019, 0.9994], ["Si", 0.6679, 0.3367, 0.0001], ["Si", 0.8324, 0.6712, 0.0003], ["Si", 0.8385, 0.1722, 0.9993], ["C", 0.1701, 0.6723, 0.0142], ["C", 0.3334, 0.0034, 0.0134], ["C", 0.1684, 0.1709, 0.0126], ["C", 0.3342, 0.503, 0.0143], ["C", 0.5018, 0.8381, 0.0148], ["C", 0.5018, 0.3363, 0.0138], ["C", 0.667, 0.6694, 0.0147], ["C", 0.8375, 0.0054, 0.0134], ["C", 0.6687, 0.169, 0.013], ["C", 0.8333, 0.504, 0.0142], ["C", 0.002, 0.8391, 0.0125], ["C", 0.0029, 0.3392, 0.0137], ["Si", 0.1673, 0.6678, 0.0562], ["Si", 0.333, 0.0005, 0.0556], ["Si", 0.1667, 0.1671, 0.0553], ["Si", 0.3331, 0.5001, 0.0562], ["Si", 0.5001, 0.8343, 0.0564], ["Si", 0.5002, 0.3336, 0.0559], ["Si", 0.6667, 0.6667, 0.0564], ["Si", 0.8348, 0.0014, 0.0557], ["Si", 0.667, 0.1668, 0.0556], ["Si", 0.833, 0.5005, 0.0561], ["Si", 0.0007, 0.835, 0.0553], ["Si", 0.0006, 0.3343, 0.0559], ["C", 0.1667, 0.5, 0.07], ["C", 0.3333, 0.8333, 0.07], ["C", 0.1667, 1.0, 0.07], ["C", 0.3333, 0.3333, 0.07], ["C", 0.5, 0.6667, 0.07], ["C", 0.5, 0.1667, 0.07], ["C", 0.6667, 0.5, 0.07], ["C", 0.8333, 0.8333, 0.07], ["C", 0.6667, 1.0, 0.07], ["C", 0.8333, 0.3333, 0.07], ["C", 0.0, 0.6667, 0.07], ["C", 0.0, 0.1667, 0.07], ["Si", 0.1667, 0.5, 0.1121], ["Si", 0.3333, 0.8333, 0.1121], ["Si", 0.1667, 1.0, 0.1121], ["Si", 0.3333, 0.3333, 0.1121], ["Si", 0.5, 0.6667, 0.1121], ["Si", 0.5, 0.1667, 0.1121], ["Si", 0.6667, 0.5, 0.1121], ["Si", 0.8333, 0.8333, 0.1121], ["Si", 0.6667, 1.0, 0.1121], ["Si", 0.8333, 0.3333, 0.1121], ["Si", 0.0, 0.6667, 0.1121], ["Si", 0.0, 0.1667, 0.1121], ["C", 0.1667, 0.6667, 0.1262], ["C", 0.3333, 0.0, 0.1262], ["C", 0.1667, 0.1667, 0.1262], ["C", 0.3333, 0.5, 0.1262], ["C", 0.5, 0.8333, 0.1262], ["C", 0.5, 0.3333, 0.1262], ["C", 0.6667, 0.6667, 0.1262], ["C", 0.8333, 0.0, 0.1262], ["C", 0.6667, 0.1667, 0.1262], ["C", 0.8333, 0.5, 0.1262], ["C", 0.0, 0.8333, 0.1262], ["C", 0.0, 0.3333, 0.1262], ["Si", 0.1667, 0.6667, 0.1682], ["Si", 0.3333, 0.0, 0.1682], ["Si", 0.1667, 0.1667, 0.1682], ["Si", 0.3333, 0.5, 0.1682], ["Si", 0.5, 0.8333, 0.1682], ["Si", 0.5, 0.3333, 0.1682], ["Si", 0.6667, 0.6667, 0.1682], ["Si", 0.8333, 0.0, 0.1682], ["Si", 0.6667, 0.1667, 0.1682], ["Si", 0.8333, 0.5, 0.1682], ["Si", 0.0, 0.8333, 0.1682], ["Si", 0.0, 0.3333, 0.1682], ["C", 1.0, 0.5, 0.1821], ["C", 0.1667, 0.8333, 0.1821], ["C", 0.0, 0.0, 0.1821], ["C", 0.1667, 0.3333, 0.1821], ["C", 0.3333, 0.6667, 0.1821], ["C", 0.3333, 0.1667, 0.1821], ["C", 0.5, 0.5, 0.1821], ["C", 0.6667, 0.8333, 0.1821], ["C", 0.5, 1.0, 0.1821], ["C", 0.6667, 0.3333, 0.1821], ["C", 0.8333, 0.6667, 0.1821], ["C", 0.8333, 0.1667, 0.1821], ["Si", 1.0, 0.5, 0.2243], ["Si", 0.1667, 0.8333, 0.2243], ["Si", 0.0, 0.0, 0.2243], ["Si", 0.1667, 0.3333, 0.2243], ["Si", 0.3333, 0.6667, 0.2243], ["Si", 0.3333, 0.1667, 0.2243], ["Si", 0.5, 0.5, 0.2243], ["Si", 0.6667, 0.8333, 0.2243], ["Si", 0.5, 1.0, 0.2243], ["Si", 0.6667, 0.3333, 0.2243], ["Si", 0.8333, 0.6667, 0.2243], ["Si", 0.8333, 0.1667, 0.2243], ["C", 0.1667, 0.6667, 0.2383], ["C", 0.3333, 0.0, 0.2383], ["C", 0.1667, 0.1667, 0.2383], ["C", 0.3333, 0.5, 0.2383], ["C", 0.5, 0.8333, 0.2383], ["C", 0.5, 0.3333, 0.2383], ["C", 0.6667, 0.6667, 0.2383], ["C", 0.8333, 0.0, 0.2383], ["C", 0.6667, 0.1667, 0.2383], ["C", 0.8333, 0.5, 0.2383], ["C", 0.0, 0.8333, 0.2383], ["C", 0.0, 0.3333, 0.2383], ["H", 0.1667, 0.6667, 0.2621], ["H", 0.3333, 0.0, 0.2621], ["H", 0.1667, 0.1667, 0.2621], ["H", 0.3333, 0.5, 0.2621], ["H", 0.5, 0.8333, 0.2621], ["H", 0.5, 0.3333, 0.2621], ["H", 0.6667, 0.6667, 0.2621], ["H", 0.8333, 0.0, 0.2621], ["H", 0.6667, 0.1667, 0.2621], ["H", 0.8333, 0.5, 0.2621], ["H", 0.0, 0.8333, 0.2621], ["H", 0.0, 0.3333, 0.2621], ["O", 0.6866, 0.2304, 0.9107], ["Zr", 0.0979, 0.5609, 0.884], ["O", 0.0056, 0.0227, 0.9602], ["O", 0.2337, 0.6351, 0.7633], ["Zr", 0.7062, 0.8211, 0.925], ["O", 0.8617, 0.7815, 0.9045], ["O", 0.4931, 0.5044, 0.9645], ["Zr", 0.9516, 0.298, 0.8345], ["O", 0.6566, 0.8274, 0.6466], ["O", 0.4054, 0.6806, 0.7147], ["O", 0.618, 0.6839, 0.7535], ["O", 0.1206, 0.0692, 0.7719], ["La", 0.5818, 0.0287, 0.8071], ["O", 0.3457, 0.6759, 0.9646], ["Zr", 0.8285, 0.4839, 0.8087], ["O", 0.7904, 0.1034, 0.852], ["O", 0.3642, 0.3989, 0.7814], ["Zr", 0.6066, 0.5334, 0.8716], ["O", 0.2521, 0.3433, 0.9085], ["O", 0.1022, 0.645, 0.7145], ["O", 0.2197, 0.7076, 0.8527], ["O", 0.4083, 0.0287, 0.9092], ["Zr", 0.1324, 0.2619, 0.78], ["Zr", 0.6448, 0.0555, 0.8881], ["O", 0.4833, 0.9939, 0.9633], ["O", 0.1066, 0.1014, 0.888], ["O", 0.9954, 0.3315, 0.9101], ["Zr", 0.345, 0.8181, 0.7401], ["O", 0.6656, 0.3388, 0.6472], ["O", 0.9144, 0.5363, 0.9096], ["O", 0.2139, 0.067, 0.7002], ["Zr", 0.8606, 0.3545, 0.9373], ["O", 0.9399, 0.2134, 0.7588], ["O", 0.2713, 0.6246, 0.9122], ["O", 0.5088, 0.0189, 0.8548], ["O", 0.9966, 0.3681, 0.7002], ["Zr", 0.8133, 0.8527, 0.6789], ["O", 0.7077, 0.723, 0.8428], ["O", 0.1486, 0.4222, 0.8592], ["O", 0.0964, 0.425, 0.7989], ["O", 0.5304, 0.2207, 0.7829], ["La", 0.9052, 0.9521, 0.8575], ["O", 0.0742, 0.1929, 0.8273], ["O", 0.8408, 0.6835, 0.6487], ["O", 0.7937, 0.2813, 0.8058], ["O", 0.9306, 0.0175, 0.7154], ["O", 0.5767, 0.4272, 0.7361], ["Zr", 0.4221, 0.5142, 0.735], ["Zr", 0.8084, 0.3035, 0.6782], ["O", 0.7401, 0.1918, 0.7194], ["Zr", 0.7727, 0.621, 0.7387], ["O", 0.9363, 0.4712, 0.8487], ["Zr", 0.2383, 0.6496, 0.8109], ["Zr", 0.0465, 0.1799, 0.9269], ["O", 0.9763, 0.9966, 0.6495], ["O", 0.3379, 0.1791, 0.6455], ["O", 0.5443, 0.8723, 0.912], ["O", 0.3761, 0.8969, 0.698], ["Zr", 0.4826, 0.8078, 0.6763], ["O", 0.5132, 0.355, 0.8992], ["Zr", 0.3675, 0.0595, 0.6756], ["La", 0.1355, 0.2479, 0.6864], ["O", 0.1632, 0.8337, 0.6498], ["Zr", 0.0734, 0.955, 0.7319], ["O", 0.6898, 0.5522, 0.7911], ["Zr", 0.0075, 0.6629, 0.6772], ["Zr", 0.0447, 0.4646, 0.7409], ["O", 0.8295, 0.1795, 0.6476], ["Zr", 0.7663, 0.0317, 0.7407], ["Zr", 0.5828, 0.4424, 0.6795], ["O", 0.5509, 0.6259, 0.9075], ["O", 0.8588, 0.1907, 0.9627], ["O", 0.7465, 0.9406, 0.7864], ["O", 0.2203, 0.9047, 0.7497], ["O", 0.677, 0.9145, 0.7002], ["O", 0.3866, 0.3987, 0.6982], ["O", 0.5148, 0.5025, 0.6448], ["O", 0.6684, 0.8371, 0.966], ["O", 0.4337, 0.4668, 0.8467], ["Zr", 0.238, 0.2915, 0.8629], ["O", 0.1683, 0.3528, 0.6446], ["O", 0.1671, 0.8263, 0.9619], ["Zr", 0.3574, 0.5161, 0.9346], ["O", 0.5486, 0.9825, 0.7534], ["O", 0.9291, 0.788, 0.7632], ["O", 0.3328, 0.1923, 0.837], ["O", 0.493, 0.9924, 0.6475], ["O", 0.6706, 0.332, 0.963], ["Zr", 0.1129, 0.8652, 0.7928], ["Zr", 0.977, 0.7219, 0.9312], ["O", 0.8285, 0.0246, 0.907], ["O", 0.9399, 0.7799, 0.7042], ["O", 0.6662, 0.6454, 0.6988], ["O", 0.3042, 0.8758, 0.8045], ["O", 0.6575, 0.4218, 0.84], ["O", 0.1741, 0.3453, 0.9622], ["O", 0.977, 0.4986, 0.6482], ["O", 0.5316, 0.2235, 0.6983], ["O", 0.8005, 0.4868, 0.6968], ["O", 0.3431, 0.6734, 0.6466], ["La", 0.2705, 0.9544, 0.8628], ["O", 0.1952, 0.3874, 0.7394], ["Zr", 0.4802, 0.3451, 0.8102], ["Zr", 0.4985, 0.2201, 0.9308], ["Zr", 0.6264, 0.2698, 0.7423], ["O", 0.1583, 0.7841, 0.9045], ["O", 0.3492, 0.1805, 0.9625], ["O", 0.9956, 0.5211, 0.9647], ["O", 0.0337, 0.6508, 0.8003], ["Zr", 0.3428, 0.8325, 0.9327], ["O", 0.8324, 0.4523, 0.756], ["Zr", 0.6437, 0.7301, 0.7983], ["O", 0.0643, 0.9013, 0.8328], ["O", 0.8324, 0.6789, 0.9639], ["O", 0.4599, 0.7281, 0.8074]]}, "structure_after_r2scan": {"lattice_angstrom": [[9.228, 5.328, 0.0], [-9.228, 5.328, 0.0], [0.0, 0.0, 44.91]], "sites_fractional": [["Si", 0.9954, 0.4948, 0.6105], ["Si", 0.1656, 0.8308, 0.612], ["Si", 0.9961, 0.9974, 0.6123], ["Si", 0.1667, 0.3344, 0.6094], ["Si", 0.3326, 0.662, 0.6101], ["Si", 0.3328, 0.1672, 0.6095], ["Si", 0.5013, 0.4981, 0.6093], ["Si", 0.6642, 0.8289, 0.6095], ["Si", 0.4998, 0.9956, 0.6103], ["Si", 0.665, 0.3313, 0.6097], ["Si", 0.8337, 0.6667, 0.6113], ["Si", 0.832, 0.165, 0.6104], ["C", 0.1644, 0.6636, 0.5976], ["C", 0.3322, 0.9974, 0.5973], ["C", 0.1635, 0.1636, 0.597], ["C", 0.3347, 0.4989, 0.5956], ["C", 0.4989, 0.8304, 0.596], ["C", 0.4994, 0.3311, 0.5955], ["C", 0.6683, 0.6658, 0.596], ["C", 0.8315, 0.998, 0.597], ["C", 0.6651, 0.1642, 0.5966], ["C", 0.8317, 0.4994, 0.5966], ["C", 0.0007, 0.8333, 0.5976], ["C", 0.9977, 0.3315, 0.5961], ["Si", 0.1659, 0.666, 0.5547], ["Si", 0.3328, 0.9991, 0.5546], ["Si", 0.1655, 0.1655, 0.5546], ["Si", 0.3338, 0.5, 0.554], ["Si", 0.4999, 0.8328, 0.5541], ["Si", 0.4999, 0.3329, 0.5539], ["Si", 0.6673, 0.6666, 0.5541], ["Si", 0.8333, 0.9997, 0.5545], ["Si", 0.6662, 0.1661, 0.5543], ["Si", 0.833, 0.5002, 0.5544], ["Si", 0.0003, 0.8336, 0.5549], ["Si", 0.9993, 0.3331, 0.5542], ["C", 0.1667, 0.5, 0.5402], ["C", 0.3333, 0.8333, 0.5402], ["C", 0.1667, 1.0, 0.5402], ["C", 0.3333, 0.3333, 0.5402], ["C", 0.5, 0.6667, 0.5402], ["C", 0.5, 0.1667, 0.5402], ["C", 0.6667, 0.5, 0.5402], ["C", 0.8333, 0.8333, 0.5402], ["C", 0.6667, 1.0, 0.5402], ["C", 0.8333, 0.3333, 0.5402], ["C", 0.0, 0.6667, 0.5402], ["C", 0.0, 0.1667, 0.5402], ["Si", 0.1667, 0.5, 0.4981], ["Si", 0.3333, 0.8333, 0.4981], ["Si", 0.1667, 1.0, 0.4981], ["Si", 0.3333, 0.3333, 0.4981], ["Si", 0.5, 0.6667, 0.4981], ["Si", 0.5, 0.1667, 0.4981], ["Si", 0.6667, 0.5, 0.4981], ["Si", 0.8333, 0.8333, 0.4981], ["Si", 0.6667, 1.0, 0.4981], ["Si", 0.8333, 0.3333, 0.4981], ["Si", 0.0, 0.6667, 0.4981], ["Si", 0.0, 0.1667, 0.4981], ["C", 0.1667, 0.6667, 0.484], ["C", 0.3333, 0.0, 0.484], ["C", 0.1667, 0.1667, 0.484], ["C", 0.3333, 0.5, 0.484], ["C", 0.5, 0.8333, 0.484], ["C", 0.5, 0.3333, 0.484], ["C", 0.6667, 0.6667, 0.484], ["C", 0.8333, 0.0, 0.484], ["C", 0.6667, 0.1667, 0.484], ["C", 0.8333, 0.5, 0.484], ["C", 0.0, 0.8333, 0.484], ["C", 0.0, 0.3333, 0.484], ["Si", 0.1667, 0.6667, 0.442], ["Si", 0.3333, 0.0, 0.442], ["Si", 0.1667, 0.1667, 0.442], ["Si", 0.3333, 0.5, 0.442], ["Si", 0.5, 0.8333, 0.442], ["Si", 0.5, 0.3333, 0.442], ["Si", 0.6667, 0.6667, 0.442], ["Si", 0.8333, 0.0, 0.442], ["Si", 0.6667, 0.1667, 0.442], ["Si", 0.8333, 0.5, 0.442], ["Si", 0.0, 0.8333, 0.442], ["Si", 0.0, 0.3333, 0.442], ["C", 1.0, 0.5, 0.4281], ["C", 0.1667, 0.8333, 0.4281], ["C", 0.0, 0.0, 0.4281], ["C", 0.1667, 0.3333, 0.4281], ["C", 0.3333, 0.6667, 0.4281], ["C", 0.3333, 0.1667, 0.4281], ["C", 0.5, 0.5, 0.4281], ["C", 0.6667, 0.8333, 0.4281], ["C", 0.5, 1.0, 0.4281], ["C", 0.6667, 0.3333, 0.4281], ["C", 0.8333, 0.6667, 0.4281], ["C", 0.8333, 0.1667, 0.4281], ["Si", 1.0, 0.5, 0.3859], ["Si", 0.1667, 0.8333, 0.3859], ["Si", 0.0, 0.0, 0.3859], ["Si", 0.1667, 0.3333, 0.3859], ["Si", 0.3333, 0.6667, 0.3859], ["Si", 0.3333, 0.1667, 0.3859], ["Si", 0.5, 0.5, 0.3859], ["Si", 0.6667, 0.8333, 0.3859], ["Si", 0.5, 1.0, 0.3859], ["Si", 0.6667, 0.3333, 0.3859], ["Si", 0.8333, 0.6667, 0.3859], ["Si", 0.8333, 0.1667, 0.3859], ["C", 0.1667, 0.6667, 0.3719], ["C", 0.3333, 0.0, 0.3719], ["C", 0.1667, 0.1667, 0.3719], ["C", 0.3333, 0.5, 0.3719], ["C", 0.5, 0.8333, 0.3719], ["C", 0.5, 0.3333, 0.3719], ["C", 0.6667, 0.6667, 0.3719], ["C", 0.8333, 0.0, 0.3719], ["C", 0.6667, 0.1667, 0.3719], ["C", 0.8333, 0.5, 0.3719], ["C", 0.0, 0.8333, 0.3719], ["C", 0.0, 0.3333, 0.3719], ["H", 0.1667, 0.6667, 0.3481], ["H", 0.3333, 0.0, 0.3481], ["H", 0.1667, 0.1667, 0.3481], ["H", 0.3333, 0.5, 0.3481], ["H", 0.5, 0.8333, 0.3481], ["H", 0.5, 0.3333, 0.3481], ["H", 0.6667, 0.6667, 0.3481], ["H", 0.8333, 0.0, 0.3481], ["H", 0.6667, 0.1667, 0.3481], ["H", 0.8333, 0.5, 0.3481], ["H", 0.0, 0.8333, 0.3481], ["H", 0.0, 0.3333, 0.3481], ["Si", 0.9995, 0.5052, 0.0002], ["Si", 0.1671, 0.8327, 0.9988], ["Si", 0.0021, 0.0034, 0.9982], ["Si", 0.1681, 0.3352, 0.9994], ["Si", 0.336, 0.6671, 0.0012], ["Si", 0.3348, 0.1688, 0.9989], ["Si", 0.5017, 0.5027, 0.0006], ["Si", 0.6671, 0.8358, 0.0021], ["Si", 0.4974, 0.9986, 0.9992], ["Si", 0.6669, 0.3328, 0.9997], ["Si", 0.8303, 0.671, 0.9996], ["Si", 0.837, 0.1671, 0.0001], ["C", 0.1679, 0.6681, 0.0138], ["C", 0.3318, 0.0005, 0.0132], ["C", 0.1678, 0.1684, 0.013], ["C", 0.3334, 0.4997, 0.0143], ["C", 0.4998, 0.8353, 0.0146], ["C", 0.5016, 0.3345, 0.0135], ["C", 0.6666, 0.6684, 0.0148], ["C", 0.8367, 0.0021, 0.0141], ["C", 0.6673, 0.1657, 0.013], ["C", 0.8315, 0.5027, 0.0134], ["C", 0.0011, 0.8354, 0.0124], ["C", 0.0018, 0.3374, 0.0134], ["Si", 0.1668, 0.6669, 0.056], ["Si", 0.3326, 0.9998, 0.0555], ["Si", 0.1668, 0.1667, 0.0555], ["Si", 0.333, 0.4995, 0.0561], ["Si", 0.4997, 0.8339, 0.0563], ["Si", 0.5003, 0.3333, 0.0557], ["Si", 0.6667, 0.6666, 0.0564], ["Si", 0.8345, 0.0006, 0.056], ["Si", 0.6665, 0.166, 0.0556], ["Si", 0.8325, 0.5004, 0.0558], ["Si", 0.0004, 0.8341, 0.0553], ["Si", 0.0006, 0.3343, 0.0558], ["C", 0.1667, 0.5, 0.07], ["C", 0.3333, 0.8333, 0.07], ["C", 0.1667, 1.0, 0.07], ["C", 0.3333, 0.3333, 0.07], ["C", 0.5, 0.6667, 0.07], ["C", 0.5, 0.1667, 0.07], ["C", 0.6667, 0.5, 0.07], ["C", 0.8333, 0.8333, 0.07], ["C", 0.6667, 1.0, 0.07], ["C", 0.8333, 0.3333, 0.07], ["C", 0.0, 0.6667, 0.07], ["C", 0.0, 0.1667, 0.07], ["Si", 0.1667, 0.5, 0.1121], ["Si", 0.3333, 0.8333, 0.1121], ["Si", 0.1667, 1.0, 0.1121], ["Si", 0.3333, 0.3333, 0.1121], ["Si", 0.5, 0.6667, 0.1121], ["Si", 0.5, 0.1667, 0.1121], ["Si", 0.6667, 0.5, 0.1121], ["Si", 0.8333, 0.8333, 0.1121], ["Si", 0.6667, 1.0, 0.1121], ["Si", 0.8333, 0.3333, 0.1121], ["Si", 0.0, 0.6667, 0.1121], ["Si", 0.0, 0.1667, 0.1121], ["C", 0.1667, 0.6667, 0.1262], ["C", 0.3333, 0.0, 0.1262], ["C", 0.1667, 0.1667, 0.1262], ["C", 0.3333, 0.5, 0.1262], ["C", 0.5, 0.8333, 0.1262], ["C", 0.5, 0.3333, 0.1262], ["C", 0.6667, 0.6667, 0.1262], ["C", 0.8333, 0.0, 0.1262], ["C", 0.6667, 0.1667, 0.1262], ["C", 0.8333, 0.5, 0.1262], ["C", 0.0, 0.8333, 0.1262], ["C", 0.0, 0.3333, 0.1262], ["Si", 0.1667, 0.6667, 0.1682], ["Si", 0.3333, 0.0, 0.1682], ["Si", 0.1667, 0.1667, 0.1682], ["Si", 0.3333, 0.5, 0.1682], ["Si", 0.5, 0.8333, 0.1682], ["Si", 0.5, 0.3333, 0.1682], ["Si", 0.6667, 0.6667, 0.1682], ["Si", 0.8333, 0.0, 0.1682], ["Si", 0.6667, 0.1667, 0.1682], ["Si", 0.8333, 0.5, 0.1682], ["Si", 0.0, 0.8333, 0.1682], ["Si", 0.0, 0.3333, 0.1682], ["C", 1.0, 0.5, 0.1821], ["C", 0.1667, 0.8333, 0.1821], ["C", 0.0, 0.0, 0.1821], ["C", 0.1667, 0.3333, 0.1821], ["C", 0.3333, 0.6667, 0.1821], ["C", 0.3333, 0.1667, 0.1821], ["C", 0.5, 0.5, 0.1821], ["C", 0.6667, 0.8333, 0.1821], ["C", 0.5, 1.0, 0.1821], ["C", 0.6667, 0.3333, 0.1821], ["C", 0.8333, 0.6667, 0.1821], ["C", 0.8333, 0.1667, 0.1821], ["Si", 1.0, 0.5, 0.2243], ["Si", 0.1667, 0.8333, 0.2243], ["Si", 0.0, 0.0, 0.2243], ["Si", 0.1667, 0.3333, 0.2243], ["Si", 0.3333, 0.6667, 0.2243], ["Si", 0.3333, 0.1667, 0.2243], ["Si", 0.5, 0.5, 0.2243], ["Si", 0.6667, 0.8333, 0.2243], ["Si", 0.5, 1.0, 0.2243], ["Si", 0.6667, 0.3333, 0.2243], ["Si", 0.8333, 0.6667, 0.2243], ["Si", 0.8333, 0.1667, 0.2243], ["C", 0.1667, 0.6667, 0.2383], ["C", 0.3333, 0.0, 0.2383], ["C", 0.1667, 0.1667, 0.2383], ["C", 0.3333, 0.5, 0.2383], ["C", 0.5, 0.8333, 0.2383], ["C", 0.5, 0.3333, 0.2383], ["C", 0.6667, 0.6667, 0.2383], ["C", 0.8333, 0.0, 0.2383], ["C", 0.6667, 0.1667, 0.2383], ["C", 0.8333, 0.5, 0.2383], ["C", 0.0, 0.8333, 0.2383], ["C", 0.0, 0.3333, 0.2383], ["H", 0.1667, 0.6667, 0.2621], ["H", 0.3333, 0.0, 0.2621], ["H", 0.1667, 0.1667, 0.2621], ["H", 0.3333, 0.5, 0.2621], ["H", 0.5, 0.8333, 0.2621], ["H", 0.5, 0.3333, 0.2621], ["H", 0.6667, 0.6667, 0.2621], ["H", 0.8333, 0.0, 0.2621], ["H", 0.6667, 0.1667, 0.2621], ["H", 0.8333, 0.5, 0.2621], ["H", 0.0, 0.8333, 0.2621], ["H", 0.0, 0.3333, 0.2621], ["O", 0.6803, 0.1928, 0.9123], ["Zr", 0.0951, 0.5333, 0.8833], ["O", 0.008, 0.0147, 0.9613], ["O", 0.233, 0.6125, 0.7625], ["Zr", 0.7073, 0.7824, 0.9284], ["O", 0.8466, 0.7308, 0.9031], ["O", 0.5012, 0.5103, 0.9644], ["Zr", 0.9549, 0.2678, 0.8351], ["O", 0.6586, 0.819, 0.6466], ["O", 0.4079, 0.6621, 0.7143], ["O", 0.6183, 0.6554, 0.7533], ["O", 0.1205, 0.0448, 0.7724], ["La", 0.5836, 0.0035, 0.8076], ["O", 0.3416, 0.6653, 0.9646], ["Zr", 0.8281, 0.4519, 0.8085], ["O", 0.7987, 0.0736, 0.8531], ["O", 0.3663, 0.3713, 0.7816], ["Zr", 0.6188, 0.5156, 0.8737], ["O", 0.2577, 0.3196, 0.9095], ["O", 0.1021, 0.6234, 0.7139], ["O", 0.218, 0.677, 0.8519], ["O", 0.3935, 0.005, 0.9094], ["Zr", 0.138, 0.2402, 0.7802], ["Zr", 0.6526, 0.0227, 0.8895], ["O", 0.4799, 0.9906, 0.9628], ["O", 0.1074, 0.0777, 0.889], ["O", 0.9893, 0.301, 0.9105], ["Zr", 0.3457, 0.7983, 0.7399], ["O", 0.6667, 0.3305, 0.6466], ["O", 0.9097, 0.5049, 0.9082], ["O", 0.2185, 0.0512, 0.7013], ["Zr", 0.8539, 0.3298, 0.9371], ["O", 0.9458, 0.1934, 0.7581], ["O", 0.2673, 0.6017, 0.912], ["O", 0.5138, 0.9807, 0.8561], ["O", 0.9944, 0.3472, 0.6994], ["Zr", 0.8157, 0.8356, 0.6787], ["O", 0.7094, 0.7002, 0.8418], ["O", 0.1464, 0.3901, 0.861], ["O", 0.1024, 0.4011, 0.7997], ["O", 0.5394, 0.2036, 0.7848], ["La", 0.907, 0.9189, 0.8595], ["O", 0.0814, 0.1695, 0.8271], ["O", 0.8432, 0.6764, 0.6484], ["O", 0.7974, 0.2492, 0.8061], ["O", 0.9348, 0.0014, 0.7146], ["O", 0.576, 0.3998, 0.7354], ["Zr", 0.4243, 0.4925, 0.7347], ["Zr", 0.8029, 0.2872, 0.6782], ["O", 0.7424, 0.1723, 0.7191], ["Zr", 0.7724, 0.5932, 0.7388], ["O", 0.9375, 0.4419, 0.8482], ["Zr", 0.2411, 0.6244, 0.8099], ["Zr", 0.0504, 0.1602, 0.9276], ["O", 0.9771, 0.9886, 0.6494], ["O", 0.3392, 0.1705, 0.6462], ["O", 0.5396, 0.8463, 0.9143], ["O", 0.3757, 0.8797, 0.6979], ["Zr", 0.4837, 0.792, 0.6763], ["O", 0.5299, 0.3389, 0.9006], ["Zr", 0.3672, 0.043, 0.6751], ["La", 0.1369, 0.2292, 0.6852], ["O", 0.1652, 0.8265, 0.6497], ["Zr", 0.0733, 0.9354, 0.7323], ["O", 0.6941, 0.5281, 0.7907], ["Zr", 0.0119, 0.6495, 0.677], ["Zr", 0.045, 0.4398, 0.7399], ["O", 0.828, 0.1704, 0.6471], ["Zr", 0.7702, 0.0138, 0.7403], ["Zr", 0.5836, 0.4269, 0.6788], ["O", 0.5471, 0.6034, 0.9072], ["O", 0.8579, 0.1781, 0.9636], ["O", 0.7432, 0.9166, 0.7846], ["O", 0.2173, 0.8792, 0.7495], ["O", 0.6783, 0.8926, 0.7008], ["O", 0.3875, 0.3777, 0.6979], ["O", 0.517, 0.4966, 0.6451], ["O", 0.6678, 0.8379, 0.9663], ["O", 0.4391, 0.4397, 0.8487], ["Zr", 0.2422, 0.2656, 0.8638], ["O", 0.1676, 0.3442, 0.6448], ["O", 0.1637, 0.8144, 0.9616], ["Zr", 0.3534, 0.4982, 0.9347], ["O", 0.5486, 0.972, 0.7529], ["O", 0.928, 0.7641, 0.763], ["O", 0.3385, 0.1655, 0.8381], ["O", 0.4948, 0.9829, 0.6473], ["O", 0.6706, 0.3216, 0.9625], ["Zr", 0.1101, 0.8371, 0.7927], ["Zr", 0.975, 0.6872, 0.9319], ["O", 0.8246, 0.9826, 0.9081], ["O", 0.943, 0.764, 0.7039], ["O", 0.6677, 0.6258, 0.6989], ["O", 0.3049, 0.8501, 0.8039], ["O", 0.6645, 0.4023, 0.8404], ["O", 0.1744, 0.3373, 0.9622], ["O", 0.9778, 0.4891, 0.6476], ["O", 0.5416, 0.2062, 0.6964], ["O", 0.805, 0.4742, 0.6959], ["O", 0.3419, 0.6661, 0.6464], ["La", 0.2751, 0.9261, 0.8622], ["O", 0.1982, 0.3666, 0.739], ["Zr", 0.484, 0.3236, 0.812], ["Zr", 0.4941, 0.1936, 0.932], ["Zr", 0.622, 0.2397, 0.7426], ["O", 0.1507, 0.7549, 0.9043], ["O", 0.3474, 0.176, 0.9624], ["O", 0.9851, 0.5143, 0.9633], ["O", 0.0307, 0.6224, 0.7998], ["Zr", 0.3417, 0.815, 0.9328], ["O", 0.831, 0.4234, 0.7553], ["Zr", 0.6482, 0.707, 0.7978], ["O", 0.0671, 0.8746, 0.833], ["O", 0.8274, 0.6842, 0.9625], ["O", 0.4614, 0.7002, 0.8062]]}, "definitions": "The barrier for holes is the channel's valence edge less the insulator's, and that for electrons is the insulator's conduction edge less the channel's. By our own rule, the glass's valence edge passes over one filled level for every 20 anions, which in oxides usually puts it 0.2 to 0.7 eV under the highest, and with nitrogen can put it further. Its conduction edge passes over up to as many empty levels that are spread over fewer than ten atoms.", "run_times": ["r²SCAN and HSE06 on the channel's crystal (8 atoms): 8 s on 16 vCPUs (Intel Xeon).", "melt, quench and vibrations of the glass with PET-MAD, 6 runs (103 atoms): 1,222 to 3,414 s each on 4 vCPUs (AMD EPYC, Intel Xeon).", "r²SCAN relaxation of the glass in the DFT code, 6 runs (103 atoms): 112 to 885 s each on 16 vCPUs (AMD EPYC, Intel Xeon).", "levels of the glass in the DFT code, once with HSE06 and twice with dielectric-dependent PBE0, 6 runs (103 atoms): 249 to 346 s each on 16 vCPUs (AMD EPYC, Intel Xeon).", "melt and quench of the insulator on the channel with PET-MAD, 10 runs (283 atoms): 1,343 to 1,985 s each on 16 vCPUs (AMD EPYC).", "r²SCAN relaxation of the stack in the DFT code, 10 runs (379 atoms): 257 to 617 s each on 16 vCPUs (Intel Xeon)."]}